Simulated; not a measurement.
{"formula": "BaLu2O4", "space_group": "Fd-3m", "property": "surface energy and band edges", "of": {"face": "(1 0 0)", "terminations": ["half a plane of Ba, with 2 O at 1.01 Å beneath it as cut", "half a plane of Ba, with 2 O at 1.01 Å beneath it as cut"]}, "method": {"name": "r²SCAN on a slab, with HSE06 for the band edges that are marked so", "program": "dft", "known_error": "In our tests on ten faces, ionisation energies were on average 0.4 eV off in HSE06 and 0.8 in r²SCAN, and up to 1.1 and 1.7 too low (MgO), and seven faces' affinities 0.3 and 0.4 eV off on average, and up to 0.9 and 1.2; the surface energy is untested."}, "notes": ["The band edges are the crystal's own, and leave out the face's states in the gap, which either side may hold.", "The cut leaves half of one plane on each side, and a face that ends in a whole plane can have very different values.", "The cut breaks 8.4 Lu–O (2.26 Å) and 4.2 Ba–O (2.48 Å) bonds per nm², for the two new faces together.", "The slab's two sides end in the same planes, but their atoms may lie differently, so its energy and stress are their means, and any pair of numbers has one for each.", "The slab is bare and stoichiometric. A learned potential (PET-OMat) chose its cut and starting positions, from which r²SCAN relaxed it, with its middle held. A reconstruction may have been missed.", "The remaining notes are on the crystal's structure and ground state.", "The gap in r²SCAN is typically 20 to 30% too narrow, by our tests."], "caution": "Some of these results are doubtful; see the notes after them.", "values": {"mean_surface_energy_J_per_m2": 1.01, "ionisation_energy_eV": [4.29, 4.24], "electron_affinity_eV": [0.93, 0.87], "ionisation_energy_hse06_eV": [5.03, 4.97], "electron_affinity_hse06_eV": [0.59, 0.53], "filled_surface_states_above_valence_top_eV": 0.48, "empty_surface_states_below_conduction_bottom_eV": 0.31, "mean_tensile_surface_stress_averaged_over_directions_N_per_m": 0.3, "outer_atoms_move_out_from_slab_middle_A": [{"Ba": -0.09}, {"Ba": -0.04}]}, "structure": {"origin_choice": 2, "cell": {"a": 9.787}, "sites": [["Ba", "8a", 0.125, 0.125, 0.125], ["Lu", "16d", 0.5, 0.5, 0.5], ["O", "32e", 0.2714, 0.2714, 0.2714]], "relaxed_in": "r²SCAN", "starting_structure": "a calculated one from the Open Quantum Materials Database", "slab": {"atoms": 140, "thickness_A": 24.5, "surface_cell": {"a": 6.92, "b": 13.84, "gamma": 90.0}}}, "ground_state": {"method": "r²SCAN", "program": "dft", "energy_above_hull_meV_per_atom": 45, "magnetic_order": "none"}, "notes_on_the_results": {"notes": ["Relaxing forms new Ba–O bonds of 2.43 Å in place of severed ones.", "It moves O atoms by up to 1.3 Å, so the values are of a face that has rearranged, and may no longer end as it was cut.", "The lowest of the face's empty states lies only 1.19 eV under the lower of the two vacuum levels. If it's on that side, it may reach well outside the face.", "The remaining notes are on the crystal's structure and ground state.", "Another structure of this formula, one from the Materials Project in space group Pnma, lies 45 meV per atom below the crystal."]}, "run_times": {"this_property": ["The learned potential PET-OMat, first guess at the structure, which DFT may not use (14 atoms): 9 s on 4 vCPUs (AMD EPYC).", "The learned potential PET-OMat, screening and relaxations of candidate slabs, 3 runs (at most 128 atoms): from 2.9 min (1 face) to 7.9 min (7 faces) on 16 vCPUs (AMD EPYC), summing to 14 min.", "r²SCAN single point, 10 runs: from 14 s (28 atoms, 36 k-points) to 4.2 min (168 atoms, 4 k-points, cell with vacuum) on 16 vCPUs, summing to 16 min.", "r²SCAN single point (28 atoms, 30 k-points): 23 s on 4 vCPUs (Intel Xeon).", "r²SCAN relaxation in a fixed cell, 5 runs (cell with vacuum): from 53 s (56 atoms, 6 k-points, 6 steps) to 5.9 min (84 atoms, 6 k-points, 14 steps) on 16 vCPUs (Intel Xeon), summing to 20 min.", "r²SCAN single point with band energies, 2 runs (cell with vacuum): 9.5 min (168 atoms, 4 k-points, bands at 14 k-points) and 13 min (140 atoms, 6 k-points, bands at 17 k-points) on 16 vCPUs (Intel Xeon).", "r²SCAN single point with band energies (14 atoms, 3×3×3 k-mesh, bands at 1 k-point): 4 s on 4 vCPUs (Intel Xeon).", "HSE06 single point with band energies (14 atoms, 3×3×3 k-mesh, bands at 1 k-point): 15 s on 16 vCPUs (Intel Xeon).", "HSE06 single point, 2 runs (2 k-points, cell with vacuum): 4.4 min (84 atoms) and 7.3 min (112 atoms) on 16 vCPUs (Intel Xeon).", "Together these used 23 vCPU-hours.", "These runs were for 3 cuts of its faces together."]}}